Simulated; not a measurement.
{"formula": "TlLuMnSe3", "space_group": "Cmcm", "property": "refractive index and optical absorption", "method": {"name": "r²SCAN+rVV10 by independent particles, moved to HSE06's gap, without excitons, local fields, phonons or spin–orbit coupling", "program": "dft", "known_error": "We have no test on magnets, and in our tests on 54 other crystals with direct gaps over 1.2 eV, it missed the refractive index measured below the gap by 3% on average."}, "notes": ["In a magnet one shift for all transitions is crude, and those within an ion's own shell, which colour many such crystals, are missing. If p, d or f levels of Tl form a band edge, spin–orbit coupling mixes them, which can brighten a weak or forbidden transition, though not one that parity forbids, and can shrink the spread between polarisations.", "Spin–orbit coupling, which is left out, narrows the band gap by an estimated 0.08 eV, and may move the onsets by as much.", "The onsets share the error of HSE06's gap. In our tests on 44 magnetic insulators of 3d metals, HSE06 missed the measured gap, mostly an edge of absorption, by 0.7 eV on average, and was usually too wide.", "The remaining notes are on the crystal's structure and ground state.", "Without a U, the gap in r²SCAN+rVV10 of a compound with moments on an open d shell can be several times too narrow.", "r²SCAN+rVV10 can choose the wrong magnetic order, or give one to a crystal that really has none."], "structure": {"cell": {"a": 4.049, "b": 14.303, "c": 10.777}, "sites": [["Tl", "4c", 0, 0.2551, 0.25], ["Lu", "4a", 0, 0, 0], ["Mn", "4c", 0, 0.5456, 0.25], ["Se", "4c", 0, 0.939, 0.25], ["Se", "8f", 0, 0.3689, 0.5509]], "relaxed_in": "r²SCAN+rVV10", "starting_structure": "a calculated one from the Open Quantum Materials Database"}, "values": {"refractive_index_at_long_wavelengths": 2.68, "electronic_permittivity": 7.2, "refractive_index_at_589_nm": 2.95, "refractive_index_at_589_nm_by_polarisation": {"along a": 2.98, "along b": 2.85, "along c": 3.01}, "birefringence_at_long_wavelengths": 0.092, "birefringence_at_589_nm": 0.158, "abbe_number": null, "onset_of_direct_absorption_at_1_per_μm_eV": 2.65, "onset_above_band_gap_eV": 0.22, "onset_of_direct_absorption_at_10_per_μm_eV": 3.0, "direct_absorption_at_589_nm_per_μm": 0, "efficiency_of_an_ideal_solar_cell_0.5_μm_thick_by_direct_absorption_percent": 9.0}, "ground_state": {"method": "r²SCAN+rVV10", "program": "dft", "energy_above_hull_meV_per_atom": 31, "magnetic_order": "antiferromagnetic"}, "notes_on_the_results": {"notes": ["Every transition is moved up by 0.67 eV, which makes the least direct gap 2.60 eV, as in HSE06. The band gap in HSE06 is 2.43 eV, and without phonons nothing is absorbed between the two.", "The transition across r²SCAN+rVV10's least direct gap is weak: its Kane energy 2|p|²/m is 0.01 eV, as a mean over polarisations (0.00 along a, 0.00 along b and 0.04 along c). The first transition at that point whose mean Kane energy is 1 eV or more lies 0.80 eV higher.", "Some polarisation reaches 1 per μm at 2.62 eV, and at 2.70 eV all of them do, a spread of 0.08 eV. By axis, it is first reached at 2.68 eV along a, 2.69 eV along b and 2.62 eV along c.", "Up to 10 eV, the mean ε₂, smoothed by 0.1 eV, has peaks of 7.6 at 3.5 eV and 11 at 5.0 eV.", "The mean index rises by 0.3121 from 656 to 486 nm, for an Abbe number of 6.2, which doesn't count, since the crystal absorbs at or near those wavelengths.", "Sunlight (AM1.5G) offers 7.1 mA/cm² above the band gap of 2.43 eV, of which a film 500 nm thick on a mirror, with no reflection at its front, absorbs 4.6 by direct transitions. With only the radiative loss of a perfect absorber with that gap, a film's efficiency would be 9.0%."]}, "run_times": {"this_property": ["HSE06 single point with band energies (24 atoms, 12 k-points, bands at 14 k-points, spin-polarised): 3.6 min on 32 vCPUs (Intel Xeon).", "r²SCAN+rVV10 single point with independent-particle optics (24 atoms, 72 k-points, 36-point k-mesh for the optics, 355 bands, k·p interpolation between the k-points, spin-polarised): 4.8 min on 16 vCPUs (Intel Xeon).", "r²SCAN+rVV10 single point with independent-particle optics (24 atoms, 72 k-points, 1 k-point for the optics, 83 empty bands, spin-polarised): 1.8 min on 16 vCPUs (Intel Xeon).", "Together these used 3.7 vCPU-hours."]}}